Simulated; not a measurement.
{"formula": "BaAl2As2", "space_group": "P2_1/c", "property": "Seebeck coefficient against doping and temperature", "of": {"carriers": "electrons"}, "method": {"name": "Boltzmann equation at a constant relaxation time, on HSE06's bands with spin–orbit coupling, as our own script fitted them to its levels and r²SCAN's", "program": "The DFT code and BoltzTraP2 26.3.1", "known_error": "In our only tests with gaps over 1 eV in r²SCAN, on three oxides and TiCoSb, whose gaps reach 2.2 eV, it fell short of all 14 measured coefficients, typically by a third. Our checks add no k-points between the lines that a note describes, so a value can occasionally be off by several times what they show, above all where many bands cross near an edge, as in a supercell."}, "notes": ["Each mass is that of one parabolic band with as many electrons and the same conductivity or Seebeck coefficient.", "The values without an axis are for grains of all orientations side by side. In so low a symmetry the axes are the conductivity's principal ones, which are found anew at each doping and temperature.", "While one sign of carrier conducts, the coefficient depends on how the relaxation time changes with energy, and not on its length. The second set of values has scattering in proportion to the density of states, which in doped crystals missed measurements by more, nearly always falling short, and sometimes had the wrong sign.", "The highest power factor is sought among the dopings of 10¹⁷ to 10²¹ per cm³ that give the coefficient the carriers' own sign, and leave the Fermi level within 0.5 eV of the gap.", "Doping only moves the Fermi level in the static crystal's bands, which is crude at 10²¹ per cm³. Phonon drag and polarons are left out, and whether the crystal can be so doped or so heated isn't calculated.", "The remaining notes are on the crystal's structure and ground state.", "The gap in r²SCAN+rVV10 is typically 20 to 30% too narrow, by our tests."], "structure": {"cell": {"a": 7.598, "b": 9.882, "c": 7.598, "beta": 115.22}, "sites": [["Ba", "4e", 0.0851, 0.096, 0.2771], ["Al", "4e", 0.4402, 0.7108, 0.8755], ["Al", "4e", 0.4413, 0.0062, 0.7662], ["As", "4e", 0.2315, 0.6827, 0.0545], ["As", "4e", 0.2895, 0.1172, 0.9644]], "relaxed_in": "r²SCAN+rVV10", "starting_structure": "a guess, made by putting other elements into another crystal's structure, and relaxing or resizing it with learned potentials"}, "values": {"net_doping_per_cm3": [1e+18, 1e+19, 1e+20, 1e+21], "seebeck_coefficient_microvolt_per_K": {"300 K": [-488, -295, -137, -45], "600 K": [-607, -410, -225, -85], "900 K": [-674, -476, -283, -118]}, "seebeck_coefficient_with_scattering_by_density_of_states_microvolt_per_K": {"300 K": [-413, -220, -66, 17], "600 K": [-517, -321, -138, -9], "900 K": [-584, -387, -195, -42]}, "seebeck_coefficient_by_axis_microvolt_per_K": {"best conducting": {"300 K": [-482, -288, -126, -36], "600 K": [-589, -392, -206, -78], "900 K": [-656, -458, -267, -114]}, "second": {"300 K": [-493, -300, -140, -55], "600 K": [-617, -420, -235, -93], "900 K": [-683, -486, -293, -123]}, "third": {"300 K": [-503, -312, -168, -46], "600 K": [-641, -444, -255, -85], "900 K": [-698, -501, -305, -118]}}, "conductivity_over_relaxation_time_1e18_per_ohm_m_s": {"300 K": [0.056, 0.55, 5.0, 30], "600 K": [0.043, 0.43, 4.0, 26], "900 K": [0.033, 0.33, 3.1, 23]}, "conductivity_over_relaxation_time_by_axis_1e18_per_ohm_m_s": {"best conducting": {"300 K": [0.094, 0.92, 8.0, 37], "600 K": [0.066, 0.66, 5.9, 33], "900 K": [0.046, 0.46, 4.3, 29]}, "second": {"300 K": [0.049, 0.49, 4.5, 32], "600 K": [0.041, 0.4, 3.8, 28], "900 K": [0.032, 0.32, 3.1, 24]}, "third": {"300 K": [0.024, 0.24, 2.4, 20], "600 K": [0.024, 0.24, 2.3, 18], "900 K": [0.021, 0.21, 2.0, 15]}}, "undoped_seebeck_coefficient_microvolt_per_K": {"900 K": -168}, "undoped_seebeck_coefficient_with_scattering_by_density_of_states_microvolt_per_K": {"900 K": -334}, "undoped_seebeck_coefficient_by_axis_microvolt_per_K": {"best conducting": {"900 K": -237}, "second": {"900 K": null}, "third": {"900 K": null}}, "undoped_conductivity_over_relaxation_time_1e18_per_ohm_m_s": {"900 K": 0.00089}, "undoped_conductivity_over_relaxation_time_by_axis_1e18_per_ohm_m_s": {"best conducting": {"900 K": 0.0012}, "second": {"900 K": 0.0009}, "third": {"900 K": 0.00061}}, "undoped_carriers_of_each_sign_per_cm3": {"900 K": 1.6e+16}, "fermi_level_above_the_conduction_band_bottom_eV": {"300 K": [-0.08, -0.02, 0.07, 0.23], "600 K": [-0.23, -0.11, 0.02, 0.21], "900 K": [-0.41, -0.23, -0.05, 0.18]}, "conductivity_mass_in_electron_masses": {"300 K": [0.51, 0.51, 0.57, 0.95], "600 K": [0.65, 0.65, 0.7, 1.1], "900 K": [0.85, 0.86, 0.9, 1.2]}, "seebeck_mass_in_electron_masses": {"300 K": [0.96, 0.98, 1.2, 1.5], "600 K": [1.2, 1.2, 1.3, 1.5], "900 K": [1.4, 1.4, 1.4, 1.5]}, "highest_power_factor_over_relaxation_time_1e10_W_per_m_K2_s": {"300 K": 9.7, "600 K": 24, "900 K": 35}, "doping_at_that_power_factor_per_cm3": {"300 K": 2e+20, "600 K": 3e+20, "900 K": 5e+20}, "seebeck_coefficient_at_that_power_factor_microvolt_per_K": {"300 K": -111, "600 K": -149, "900 K": -165}, "gap_of_these_bands_eV": 1.51}, "ground_state": {"method": "r²SCAN+rVV10", "program": "dft", "energy_above_hull_meV_per_atom": 13, "magnetic_order": "none"}, "notes_on_the_results": {"notes": ["The bands are r²SCAN's, corrected by a fit to HSE06's own levels at 36 k-points. Near the edges the fit misses a point that is left out of it by about 3 meV, on average.", "The bands have a gap of 1.51 eV, against a gap of 1.29 eV in r²SCAN with spin–orbit coupling.", "Within 0.3 eV of their bottom, the conduction bands have minima at a point near k = (0.3, 0, −0.03) (2 valleys), at a point near k = (0.35, 0, −0.37) (2 valleys, 0.08 eV higher), at a point near k = (0.18, 0, −0.15) (2 valleys, 0.22 eV higher) and at the zone-boundary point k = (0.5, 0.5, −0.5) (one valley, 0.26 eV higher). Here k is in the reciprocal axes of the conventional cell. Valleys with a barrier of under 15 meV between them count as one. Where two bands cross, the interpolation can make the crossing look like a valley.", "The sums count the calculated bands' states within 1.2 eV of the band edges, with BoltzTraP2's limit on the Fermi function's argument (fd._FD_XMAX) set to 60. For the second set, our script finds the mean squared velocity at each energy in bins of 0.005 meV, on up to eight randomly shifted k-meshes.", "BoltzTraP2 interpolated the bands from 787 k-points that symmetry leaves distinct, and misses further points near the edges by about 1 meV. The crystal's lattice planes lie up to 9.9 Å apart, so each k-point near a band edge was put on a line of 12 across the zone, at right angles to those planes. As a check, the sums were repeated with lines of half as many, and with a Fourier series that is smoother from one line to the next, each time with other random shifts. That changes the given tables of Seebeck coefficients and conductivities by 4% or less, with a coefficient's size taken as at least 86 μV/K and at most 500. Any that it changes by over 5%, or doesn't give, is null, as is an axis's coefficient wherever its conductivity is. So is any mass or power factor that rests on one, or itself changes by over 10%, or whose best doping isn't settled.", "The undoped values hang on the gap, and the coefficient above all on the assumption that electrons and holes have the same relaxation time. At 900 K they hold only for a perfect crystal, since a real one's defects can outnumber so few carriers. At 300 and 600 K so few carriers cross the gap that they aren't given."]}, "run_times": {"this_property": ["r²SCAN single point (20 atoms, 3×3×3 k-mesh): 14 s on 4 vCPUs (AMD EPYC).", "r²SCAN single point (20 atoms, 90 k-points): 13 s on 16 vCPUs (AMD EPYC).", "r²SCAN single point with band energies, 2 runs (20 atoms, 3×3×3 k-mesh): 15 s (bands at 72 k-points) and 19 s (bands at 56 k-points) on 16 vCPUs (AMD EPYC).", "r²SCAN single point with band energies (20 atoms, 3×3×3 k-mesh, bands at 10 k-points): 20 s on 4 vCPUs (AMD EPYC).", "r²SCAN+SOC single point with band energies, 10 runs (20 atoms, 3×3×3 k-mesh): from 30 s (bands at 6 k-points) to 2.1 min (bands at 65 k-points) on 16 vCPUs (Intel Xeon), summing to 13 min.", "Gaussian-process model of a hybrid's correction to the bands, 3 runs: 2 to 3 s each on 4 vCPUs (AMD EPYC), summing to 7 s.", "HSE06+SOC single point with band energies, 3 runs (20 atoms, 8 k-points, light settings): from 2.4 min to 3.9 min (both of those: bands at 9 k-points) on 32 vCPUs (Intel Xeon), summing to 9.3 min.", "r²SCAN+SOC single point with band energies, 5 runs (20 atoms, 3×3×3 k-mesh): from 2.0 min (bands at 78 k-points) to 4.4 min (bands at 77 k-points) on 16 vCPUs (Intel Xeon), summing to 13 min.", "BoltzTraP2, band interpolation and Boltzmann transport, 3 runs (20 atoms, 14 bands): from 12 s to 14 s (both of those: 787 irreducible k-points) on 4 vCPUs (AMD EPYC), summing to 40 s.", "BoltzTraP2, band interpolation and search for valleys (20 atoms, 14 bands, 407 irreducible k-points): 3 s on 4 vCPUs (AMD EPYC).", "Together these used 12 vCPU-hours."]}}